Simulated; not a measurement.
{"formula": "Rb2PdPu3O12", "space_group": "R-3", "property": "relaxed structure and formation energy", "method": {"name": "r²SCAN+U (U = 1 eV on Pu)", "program": "dft", "known_error": "On 18 oxides and halides of Np and Pu in our tests, each left out of the fit of its elements' energies, it missed measured formation enthalpies by 0.04 eV per atom on average, but, partly against estimated enthalpies, it put some halides 0.05 to 0.27 too low."}, "notes": ["A learned potential took the relaxation's first steps, and DFT finished it. No distortion of lower symmetry was looked for, except any that an order of spins or orbitals brings, so the crystal may be unstable against one.", "The values with spin–orbit coupling rest on a further run, with no atom moved and the spins started along c. All the others leave it out.", "The hull is built from a list of measured and predicted phases of these elements, in the same method. Most of those were relaxed by a learned potential and then loosely by DFT, which in a few left the potential's cell as it was.", "The energies of the metals with a U, and of O₂, F₂ and Cl₂, each have a shift that is fitted to measured formation enthalpies.", "The density takes Pu's mass number as 244.", "A label such as O1 counts that element's sites, in the structure's order.", "The formation energy is relative to bcc Rb, fcc Pd (ferromagnetic in r²SCAN, unlike the real metal; the moments lower that metal by about 10 meV per Pd atom), Pu's fitted energy and O₂'s fitted energy.", "Our list of phases has no other structure of this formula, so none was compared.", "The moments on plutonium are the spins alone, without the orbital moment, which opposes the spin and is usually as large or larger. The real moments on plutonium, and their order, may be quite different, or they may vanish.", "Plutonium has no stable isotope, so this crystal is radioactive.", "The formation energy isn't corrected for spin–orbit coupling.", "In our tests on NpO₂ and PuO₂, the gap in r²SCAN+U was 0.9 to 1.4 eV too narrow (against the measured gaps in McCleskey et al., J. Appl. Phys. 113, 013515, 2013).", "With spin–orbit coupling a gap in r²SCAN+U is usually too narrow, so it needn't be nearer the real one than the gap without.", "r²SCAN+U can choose the wrong magnetic order, or give one to a crystal that really has none."], "caution": "Some of these results are doubtful; see the notes after them.", "structure": {"cell": {"a": 7.868, "c": 17.69}, "sites": [["Rb", "6c", 0, 0, 0.3627], ["Pd", "3a", 0, 0, 0], ["Pu", "9d", 0.5, 0, 0.5], ["O", "18f", 0.08, 0.5144, 0.8605], ["O", "18f", 0.0874, 0.545, 0.607]], "relaxed_in": "r²SCAN+U (U = 1 eV on Pu)", "before_relaxation": {"source": "a calculated one from the Alexandria database", "space_group": "R-3m", "cell": {"a": 7.844, "c": 17.863}, "sites": [["Rb", "6c", 0, 0, 0.3716], ["Pd", "3a", 0, 0, 0], ["Pu", "9d", 0.5, 0, 0.5], ["O", "18h", 0.1283, 0.8717, 0.1917], ["O", "18h", 0.1283, 0.8717, 0.9385]]}}, "values": {"formation_energy_eV_per_atom": -2.162, "energy_above_hull_meV_per_atom": 103, "band_gap_eV": 1.18, "gap_is_direct": false, "least_direct_gap_eV": 1.2, "density_g_per_cm3": 6.31, "volume_Å3_per_atom": 17.56, "magnetic_order": "ferromagnetic", "kind_of_order_is_decided_in_this_method": true, "net_moment_μB_per_formula_unit": 6.0, "band_gap_with_spin_orbit_eV": 1.02, "dimensions_of_bonding": 3, "is_polar": false, "nearest_neighbours_Å": {"Pu–O": 1.92, "Pd–O": 1.98, "Rb–O": 3.27}, "neighbours": {"Rb": "9 O (3 at 3.27, 3 at 3.43 and 3 at 3.46 Å) [9 more O at 4.00 to 4.05 Å]", "Pd": "6 O at 1.98 Å [PdO₆ octahedron, angles 86 to 94°]", "Pu": "6 O (2 at 1.92, 2 at 1.98 and 2 at 2.30 Å) [PuO₆ octahedron, uneven bonds]", "O1": "2 Pu at 1.92 and 2.30 Å (137° apart) and 2 Rb at 3.43 and 3.46 Å", "O2": "1 Pd at 1.98 Å, 1 Pu at 1.98 Å and 1 Rb at 3.27 Å"}, "shortest_distances_of_other_pairs_Å": {"Pd–Pu": 3.72, "Pu–Pu": 3.93}, "lowest_mixture_of_other_formulas": [{"formula": "Rb2Pu2O7", "space_group": "P-1", "share_of_atoms": 0.611, "formation_energy_eV_per_atom": -2.572, "structure_is_by_analogy": true}, {"formula": "PdO2", "space_group": "Pnnm", "share_of_atoms": 0.167, "formation_energy_eV_per_atom": -0.547, "structure_is_by_analogy": true}, {"formula": "PuO2", "space_group": "Fm-3m", "share_of_atoms": 0.167, "formation_energy_eV_per_atom": -3.613, "structure_is_from": "the Materials Project"}, {"formula": "O2", "share_of_atoms": 0.056}], "energy_above_that_mixture_meV_per_atom": 103}, "notes_on_the_results": {"notes": ["The crystal's relaxation began in space group R-3m with 18 atoms in the primitive cell, and didn't keep that symmetry.", "Through its 6 O, Pd shares corners with 6 Pu. Through its 6 O, Pu shares corners with 2 Pd and 4 Pu (Pu–O–Pu 137°). That count leaves out Rb.", "Occupations of the f shells' natural orbitals, out of 1 for each spin, with U = 1 eV on Pu: Pu, majority 0.99, 0.96, 0.56, 0.48, 0.28, 0.22, 0.18 and minority 0.37, 0.30, 0.18, 0.17, 0.13, 0.08, 0.00. These 5f orbitals are found without spin–orbit coupling, which would mix them, so the real states are combinations of them.", "The electrons with a U may settle in several states, and this is the lowest that a search found in this cell. The orbitals with a U have less symmetry than the starting structure, and the atoms were free to follow. An order of f orbitals can distort a crystal far more here than it really does.", "The band gap is indirect, from the zone-boundary point k = (0.5, 0, 0.5) to Γ. Both edges of the gap belong to the majority spin. The least direct gap within one spin lies at Γ. Here k is in the reciprocal axes of the conventional cell."]}, "run_times": {"relaxation_and_ground_state": ["The learned potential PET-OMat, first guess at the structure, which DFT may not use (18 atoms): 9 s on 4 vCPUs (Intel Xeon).", "r²SCAN+U single point, 15 runs (18 atoms): from 11 s (3×3×3 k-mesh, light settings) to 2.9 min (3×3×3 k-mesh, spin-polarised) on 4 vCPUs, summing to 18 min.", "r²SCAN+U single point, 11 runs (spin-polarised): from 24 s (36 atoms, 16 k-points, light settings) to 5.3 min (72 atoms, 49 k-points) on 16 vCPUs (Intel Xeon), summing to 15 min.", "r²SCAN+U search for the lowest filling of the orbitals, 3 runs (18 atoms, 2×2×2 k-mesh, spin-polarised, light settings): 36 s to 4.0 min each on 4 vCPUs (Intel Xeon), summing to 5.2 min.", "r²SCAN+U relaxation, 2 runs (18 atoms, spin-polarised): 30 s (3×3×3 k-mesh, 2 steps) and 2.9 min (4×4×4 k-mesh, 14 steps) on 16 vCPUs (Intel Xeon).", "r²SCAN+U single point with band energies, 4 runs (18 atoms, spin-polarised): from 21 s (3×3×3 k-mesh, bands at 13 k-points) to 62 s (196 k-points, bands at 46 k-points) on 16 vCPUs (Intel Xeon), summing to 3.2 min.", "r²SCAN+U+SOC single point with band energies, 2 runs (18 atoms, 3×3×3 k-mesh): 3.4 min (bands at 13 k-points) and 7.7 min (with a search for the band edges over many further k-points) on 16 vCPUs (Intel Xeon).", "Together these used 10 vCPU-hours."]}}